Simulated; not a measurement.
{"material": "amorphous Si₉₂B₈ oxynitride with 7% N", "family": "silicate glasses and oxynitrides", "design": {"base": "Si", "second": "B", "second_percent": 8, "third": null, "third_percent": 0, "fourth": null, "fourth_percent": 0, "nitrogen": 7}, "nominal_atomic_percent": {"B": 2.76, "N": 4.58, "O": 60.86, "Si": 31.79}, "method": "One cell of this glass, which learned potentials quenched from the melt and DFT then relaxed. One cell's values scatter about the glass's. Springs kept the hot anions from pairing. So fast a quench leaves more disorder than a real glass has, and the composition may really crystallise or unmix. VASP then calculated the cells in r²SCAN+rVV10 at one k-point, without spin. A cell counts as relaxed if no force is over 0.15 eV/Å. A learned potential proposes how the ions follow a strain or a field, and directions in which it slides are pinned. That can leave one cell's modulus a fifth too high. The moduli are Voigt's averages, an upper bound. Neighbours are counted within 1.32 times the cation's usual distance to its three nearest anions, and their means are over the cations. The mean bond length averages each kind of bond's median. The formation energy is from the elements' crystals and molecules, whose runs had their own cutoff and k-meshes, with no correction. The electrons' responses are plain r²SCAN's. The spectrum is of independent electrons on a finer mesh, with the empty bands raised by HSE06's shift. Tauc's line is fitted where α is 30,000 to 200,000 per cm, and no gap is given where it ends well below the cells' lowest transitions. The index is at 633 nm, from ε∞ in a finite field, with that spectrum's dispersion.", "check_against_measurements": {"summary": "Against measurements on dense films and bulk glasses of oxides and oxynitrides, this method's mean error, and its root-mean-square error in a change, were: density 1% low and 5% (45 cases); Young's modulus 18% low and 21% (29 cases); index 1% high and 3% (34 cases); dielectric constant κ 3% low and 37% (76 cases); Tauc gap 13% low and 23% (31 cases, and 1 with no value). Over amorphous materials of all sorts, they were 1% high and 2% for 50 bond lengths, and 1% high and 13% for 53 coordination numbers. No formation energy or thermal conductivity was compared.", "properties": {"density": {"bar": "met", "least_change_taken_as_resolved": "12%"}, "Young's modulus": {"bar": "missed, with an error in a change of 21% (23% among films), against a bar of 11% and 64% for predicting no change", "least_change_taken_as_resolved": "26%"}, "refractive index": {"bar": "missed, with an error in a change of 4.1% among films, against a bar of 3.5% and 19% for predicting no change", "least_change_taken_as_resolved": "7%"}, "dielectric constant κ": {"bar": "missed, with an error in a change of 37% (45% among films), against a bar of 15% and 90% for predicting no change", "least_change_taken_as_resolved": "57%"}, "Tauc gap": {"bar": "missed, with an error in a change of 23%, against a bar of 9% and 39% for predicting no change", "least_change_taken_as_resolved": "26%"}, "mean bond length": {"bar": "missed, with an error in a change of 2.7% among films, against a bar of 2% and 22% for predicting no change", "least_change_taken_as_resolved": "4%"}, "mean coordination number": {"bar": "missed, with an error in a change of 13% (15% among films), against a bar of 10% and 69% for predicting no change", "least_change_taken_as_resolved": "17%"}}}, "atoms_in_the_cell": {"B": 2, "N": 4, "O": 61, "Si": 32}, "density_g_per_cm3": 2.262, "youngs_modulus_gpa": 66.414, "mean_coordination": 3.941, "mean_bond_length_angstrom": 1.621, "formation_energy_ev_per_atom": -2.786, "bulk_modulus_gpa": 44.408, "shear_modulus_gpa": 26.55, "failures": [], "structure_from_the_learned_potential": {"cubic_cell_side_angstrom": 11.288, "positions_angstrom": {"B": [[8.129, 8.162, 1.754], [4.244, 0.669, 7.059]], "N": [[3.767, 8.868, 3.782], [10.914, 5.313, 9.986], [5.679, 3.529, 9.31], [7.388, 7.416, 0.707]], "O": [[4.932, 1.856, 7.139], [3.224, 6.352, 5.372], [7.39, 1.435, 8.713], [7.489, 9.058, 2.544], [0.262, 8.811, 3.677], [7.169, 6.042, 2.858], [7.324, 8.967, 9.659], [7.058, 3.423, 7.082], [10.179, 4.271, 5.608], [2.893, 1.257, 10.731], [2.902, 8.6, 1.033], [11.275, 3.799, 8.159], [4.674, 8.687, 6.001], [9.402, 2.122, 7.056], [9.385, 1.18, 1.015], [5.1, 9.732, 1.667], [9.14, 2.086, 4.506], [2.134, 1.951, 3.679], [9.112, 5.359, 7.7], [1.746, 6.174, 11.244], [10.437, 7.005, 6.368], [11.14, 0.728, 2.979], [6.472, 6.261, 9.687], [11.014, 9.614, 6.166], [4.267, 11.233, 5.874], [9.433, 7.935, 2.089], [3.541, 4.123, 4.012], [0.221, 1.897, 5.415], [11.022, 7.846, 0.0], [7.189, 2.199, 11.228], [1.991, 8.543, 5.736], [10.611, 6.361, 3.764], [6.088, 5.002, 0.593], [10.913, 10.403, 0.853], [5.324, 0.859, 10.068], [8.831, 3.456, 9.239], [1.643, 3.402, 10.306], [10.938, 5.581, 1.336], [3.86, 10.137, 10.364], [10.024, 9.702, 9.718], [4.092, 5.4, 10.38], [3.127, 7.778, 9.746], [1.344, 9.634, 10.364], [1.004, 4.328, 3.225], [2.666, 3.16, 1.479], [5.569, 5.758, 4.811], [1.473, 10.95, 4.72], [9.633, 4.054, 2.885], [3.544, 0.268, 8.181], [5.96, 10.517, 4.036], [4.889, 7.078, 1.922], [8.854, 8.918, 7.422], [7.017, 0.135, 1.634], [9.201, 8.495, 4.699], [8.936, 7.267, 9.622], [4.504, 4.322, 6.653], [8.182, 6.113, 5.374], [2.097, 5.466, 8.751], [7.574, 2.486, 2.393], [0.649, 1.616, 0.682], [7.353, 3.93, 4.376]], "Si": [[9.523, 5.665, 6.177], [2.361, 3.438, 3.08], [10.187, 7.924, 3.525], [6.3, 6.343, 1.517], [0.966, 4.436, 9.29], [5.48, 3.336, 7.522], [7.437, 7.423, 10.298], [7.815, 1.458, 1.209], [8.851, 8.811, 9.033], [8.458, 3.149, 3.52], [3.402, 7.95, 5.223], [6.391, 10.227, 2.481], [10.859, 0.646, 1.385], [4.18, 5.05, 5.211], [2.796, 9.02, 10.74], [0.888, 1.066, 4.188], [9.927, 4.572, 8.834], [7.076, 5.498, 4.377], [6.384, 2.014, 9.865], [10.102, 2.622, 5.697], [4.116, 8.529, 2.128], [9.832, 8.517, 6.205], [2.8, 6.233, 10.009], [0.89, 9.486, 5.041], [5.631, 4.983, 10.291], [10.892, 5.056, 2.836], [0.116, 6.284, 11.279], [4.717, 9.962, 4.932], [8.188, 2.623, 7.972], [11.127, 9.4, 10.888], [3.846, 0.341, 9.797], [1.995, 2.364, 0.195]]}}, "structure_relaxed_by_dft": {"cubic_cell_side_angstrom": 11.274, "positions_angstrom": {"B": [[8.116, 8.141, 1.749], [4.236, 0.661, 7.054]], "N": [[3.76, 8.842, 3.787], [10.908, 5.32, 9.956], [5.682, 3.514, 9.3], [7.383, 7.393, 0.7]], "O": [[4.944, 1.837, 7.134], [3.206, 6.337, 5.391], [7.395, 1.422, 8.702], [7.454, 9.01, 2.554], [0.274, 8.803, 3.675], [7.152, 6.043, 2.857], [7.304, 8.957, 9.649], [7.059, 3.411, 7.072], [10.166, 4.276, 5.598], [2.899, 1.265, 10.728], [2.881, 8.591, 1.032], [11.26, 3.804, 8.129], [4.668, 8.667, 6.008], [9.407, 2.12, 7.053], [9.378, 1.178, 1.025], [5.08, 9.724, 1.674], [9.127, 2.084, 4.508], [2.143, 1.95, 3.656], [9.086, 5.357, 7.685], [1.744, 6.167, 11.22], [10.426, 7.01, 6.36], [11.132, 0.724, 2.983], [6.456, 6.248, 9.671], [10.992, 9.624, 6.155], [4.252, 11.21, 5.872], [9.43, 7.948, 2.075], [3.536, 4.131, 4.0], [0.237, 1.91, 5.405], [11.007, 7.842, 0.005], [7.183, 2.179, 11.217], [1.983, 8.534, 5.75], [10.592, 6.357, 3.754], [6.083, 4.983, 0.597], [10.924, 10.398, 0.847], [5.323, 0.845, 10.046], [8.823, 3.457, 9.234], [1.644, 3.408, 10.281], [10.922, 5.564, 1.325], [3.856, 10.128, 10.364], [9.998, 9.698, 9.711], [4.086, 5.372, 10.368], [3.155, 7.761, 9.741], [1.342, 9.603, 10.32], [0.995, 4.317, 3.219], [2.671, 3.181, 1.465], [5.553, 5.765, 4.819], [1.49, 10.94, 4.72], [9.609, 4.05, 2.883], [3.522, 0.281, 8.177], [5.951, 10.495, 4.043], [4.869, 7.066, 1.902], [8.83, 8.914, 7.409], [7.027, 0.113, 1.645], [9.186, 8.495, 4.685], [8.927, 7.258, 9.599], [4.499, 4.302, 6.644], [8.172, 6.121, 5.36], [2.102, 5.468, 8.722], [7.554, 2.476, 2.397], [0.651, 1.632, 0.688], [7.331, 3.931, 4.378]], "Si": [[9.51, 5.67, 6.166], [2.363, 3.442, 3.066], [10.179, 7.924, 3.513], [6.286, 6.333, 1.512], [0.968, 4.435, 9.258], [5.481, 3.32, 7.511], [7.424, 7.407, 10.279], [7.806, 1.445, 1.216], [8.828, 8.808, 9.019], [8.435, 3.144, 3.524], [3.391, 7.933, 5.235], [6.382, 10.2, 2.487], [10.854, 0.652, 1.388], [4.169, 5.044, 5.213], [2.794, 9.004, 10.723], [0.903, 1.067, 4.183], [9.913, 4.578, 8.818], [7.059, 5.501, 4.376], [6.384, 1.997, 9.853], [10.1, 2.627, 5.691], [4.095, 8.517, 2.128], [9.813, 8.522, 6.193], [2.805, 6.218, 9.992], [0.895, 9.481, 5.042], [5.628, 4.964, 10.28], [10.87, 5.049, 2.828], [0.112, 6.28, 11.26], [4.706, 9.941, 4.933], [8.19, 2.616, 7.967], [11.115, 9.392, 10.868], [3.838, 0.34, 9.788], [1.995, 2.376, 0.19]]}}, "run_times": ["melt and quench on the learned potential PET-MAD-S 1.6 (with VASP's single points, to correct its pressure), 6 runs (99 to 101 atoms): 9,198 to 9,739 s each on 4 vCPUs (AMD EPYC).", "r²SCAN+rVV10 relaxation in VASP, 6 runs (99 to 101 atoms): 228 to 748 s each on 16 vCPUs (AMD EPYC, Intel Xeon).", "r²SCAN response to a field in VASP, 4 runs (99 to 101 atoms): 1,041 to 1,917 s each on 16 vCPUs (AMD EPYC).", "r²SCAN response to a field in VASP (again, by damped steps, as the Born charges had missed their sum rule), 2 runs (101 atoms): 858 to 2,435 s each on 16 vCPUs (AMD EPYC, Intel Xeon).", "r²SCAN+rVV10 force constants in VASP, 4 runs (99 to 101 atoms): 668 to 848 s each on 16 vCPUs (AMD EPYC).", "r²SCAN+rVV10 elastic constants in VASP, 6 runs (99 to 101 atoms): 670 to 1,989 s each on 16 vCPUs (AMD EPYC, Intel Xeon).", "HSE06 levels in VASP, 4 runs (99 to 101 atoms): 126 to 182 s each on 16 vCPUs (AMD EPYC).", "r²SCAN optical spectrum in VASP, 4 runs (99 to 101 atoms): 372 to 577 s each on 16 vCPUs (AMD EPYC, Intel Xeon)."]}